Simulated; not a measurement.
{"formula": "TiRhCuIn", "space_group": "F-43m", "property": "Bader charges", "method": {"name": "r²SCAN, with Bader's analysis of the density", "program": "our DFT code", "known_error": "In our tests on over 100 crystals, our DFT code's and VASP's mean charges of an element differed by 0.01 e in the median, and by about 0.3 e at most, in perchlorates, where our DFT code's match a calculation with all the electrons."}, "notes": ["A Bader charge is not an oxidation state: in a salt it's usually smaller, and in an alloy it also counts how the atoms share the space.", "Our own script averages the atoms' charges, and gives any maximum of the density on a bond between two like atoms of a non-metal or metalloid to those atoms.", "Electrons between the atoms, as in an electride, count as an atom's unless the density has a maximum there."], "values": {"mean_charges_e": {"Ti": 1.43, "Rh": -1.31, "Cu": -0.38, "In": 0.27}, "mean_basin_volumes_Å3": {"Ti": 10.3, "Rh": 20.3, "Cu": 14.3, "In": 16.4}}, "structure": {"cell": {"a": 6.26}, "sites": [["Ti", "4a", 0, 0, 0], ["Rh", "4c", 0.25, 0.25, 0.25], ["Cu", "4d", 0.75, 0.75, 0.75], ["In", "4b", 0.5, 0.5, 0.5]], "relaxed_in": "r²SCAN", "starting_structure": "a calculated one from the Open Quantum Materials Database"}, "ground_state": {"method": "r²SCAN", "program": "our DFT code", "energy_above_hull_meV_per_atom": 53, "magnetic_order": "none"}, "run_times": {"this_property": ["Our DFT code, r²SCAN single point with Bader charges (4 atoms, 15×15×15 k-mesh): 16 s on 4 vCPUs (AMD EPYC)."]}}